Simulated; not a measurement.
{"formula": "Y2NiIn2Sn4", "space_group": "Cmmm", "property": "Mössbauer parameters", "of": {"nucleus": "119Sn"}, "method": {"name": "r²SCAN", "program": "dft", "known_error": "In our tests its isomer shifts missed 27 measured ones by 0.12 mm/s on average, and its splittings were typically a quarter off, and too large for tin(II)."}, "notes": ["The parameters are for atoms at rest. Velocities are for the γ ray of 23.87 keV. The splitting has the sign of eQVzz, for the excited level's tabulated quadrupole moment Q of −132 mb (Stone, IAEA, INDC(NDS)-0833, 2021). A site's number counts its element's sites in the structure's order.", "The isomer shift is against CaSnO₃ or SnO₂, from the density at the nucleus by a straight line that is fitted to the measured shifts of 27 sites. How well it ranks similar crystals hasn't been tested.", "Spin–orbit coupling is left out, which can move the gradients at and beside In and Sn. In our tests it moved some heavy elements' by next to nothing, and Bi's in Bi₂Se₃ by over half.", "Where the asymmetry is near 1, the signs and Vzz's axis say little."], "values": {"sites": {"Sn1": {"isomer_shift_mm_per_s": 2.04, "quadrupole_splitting_mm_per_s": -0.63, "Vzz_1e21_V_per_m2": 7.63, "asymmetry": 0.03, "Vzz_axis": "along a"}, "Sn2": {"isomer_shift_mm_per_s": 2.09, "quadrupole_splitting_mm_per_s": 1.53, "Vzz_1e21_V_per_m2": -16.6, "asymmetry": 0.85, "Vzz_axis": "along c"}}, "mean_isomer_shift_mm_per_s": 2.07}, "structure": {"cell": {"a": 4.325, "b": 22.888, "c": 4.387}, "sites": [["Y", "4i", 0, 0.1783, 0], ["Ni", "2c", 0.5, 0, 0.5], ["In", "4j", 0, 0.0685, 0.5], ["Sn", "4i", 0, 0.4334, 0], ["Sn", "4j", 0, 0.2947, 0.5]], "relaxed_in": "r²SCAN", "starting_structure": "a calculated one, made by putting other elements into a structure from the Materials Project or the Crystallography Open Database and relaxing it with the learned potential PET-OMat"}, "ground_state": {"method": "r²SCAN", "program": "dft", "energy_above_hull_meV_per_atom": 18, "magnetic_order": "none"}, "notes_on_the_results": {"notes": ["By Löwdin's projections, Sn1's valence shell holds 1.38 s and 2.67 p electrons, of which the p orbital along the axis of Vzz holds 0.83 electrons, and the two across it 0.92 each on average; Sn2's valence shell holds 1.40 s and 2.84 p electrons, of which the p orbital along the axis of Vzz holds 1.11 electrons, and the two across it 0.86 each on average. These counts move charge from anions to cations, so they compare only between sites with like neighbours, and to about 0.03 electron. In our tests such counts followed large changes of a gradient, but not always those of about 10%. In a few test crystals an s electron was worth about +3.6 mm/s of shift, and a p electron −0.4."]}, "run_times": {"this_property": ["r²SCAN single point with electric field gradients, 2 runs (9 atoms): 17 s (880 k-points) and 28 s (1,980 k-points) on 16 vCPUs (AMD EPYC).", "r²SCAN single point (9 atoms, 480 k-points): 49 s on 4 vCPUs (AMD EPYC).", "Together these used 15 vCPU-minutes."]}}